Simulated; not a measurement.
{"formula": "Sc4InS2", "space_group": "Cmcm", "property": "relaxed structure and formation energy", "method": {"name": "r²SCAN", "program": "dft", "known_error": "On compounds other than oxides and halides in our tests, it missed measured formation enthalpies by 0.06 eV per atom and volumes by 1.6% on average. Its competing phases and elements may have used any of our builds. Put on one zero, their energies agreed within 0.13 meV per atom in nine of ten, but about one magnetic run in fifty ended in another state."}, "notes": ["A learned potential took the relaxation's first steps, and DFT finished it. No distortion of lower symmetry was looked for, except any that an order of spins or orbitals brings, so the crystal may be unstable against one.", "The hull is built from a list of measured and predicted phases of these elements, in the same method. Most of those were relaxed by a learned potential and then loosely by DFT, which in a few left the potential's cell as it was.", "In our tests the cohesive energies of 22 transition metals missed by 0.4 eV per atom on average, and a compound carries its elements' errors in proportion.", "The states at the Fermi level are averaged over about 0.1 eV.", "A label such as Sc1 counts that element's sites, in the structure's order.", "The formation energy is relative to hcp Sc (ferromagnetic in r²SCAN, unlike the real metal; the moments lower that metal by about 40 meV per Sc atom), tetragonal In and orthorhombic S₈.", "Our list of phases has no other structure of this formula, so none was compared."], "values": {"formation_energy_eV_per_atom": -1.417, "energy_above_hull_meV_per_atom": 6, "cohesive_energy_eV_per_atom": 4.91, "band_gap_eV": 0.0, "states_at_fermi_level_per_eV_per_atom": 0.65, "unenhanced_sommerfeld_coefficient_mJ_per_K2_per_mol_of_atoms": 1.54, "density_g_per_cm3": 4.13, "volume_Å3_per_atom": 20.59, "magnetic_order": "none", "dimensions_of_bonding": 3, "is_polar": false, "nearest_neighbours_Å": {"Sc–S": 2.53, "Sc–In": 2.94}, "neighbours": {"Sc1": "4 S at 2.58 Å, 2 In at 3.41 Å and 12 Sc at 3.57 to 3.79 Å", "Sc2": "2 S at 2.53 Å (150° apart), 2 In at 2.94 Å and 10 Sc (4 at 3.36, 2 at 3.69 and 4 at 3.79 Å)", "Sc3": "3 S (1 at 2.53 and 2 at 2.55 Å), 2 In at 2.99 Å and 10 Sc at 3.36 to 3.76 Å", "In": "8 Sc (2 at 2.94, 4 at 2.99 and 2 at 3.41 Å)", "S": "6 Sc (2 at 2.53, 2 at 2.55 and 2 at 2.58 Å) [SSc₆ octahedron, angles 83 to 96°]"}, "shortest_distances_of_other_pairs_Å": {"In–In": 3.69}, "lowest_mixture_of_other_formulas": [{"formula": "Sc6InS4", "space_group": "Cmcm", "share_of_atoms": 0.786, "formation_energy_eV_per_atom": -1.681, "structure_is_by_analogy": true}, {"formula": "Sc2In", "space_group": "P6_3/mmc", "share_of_atoms": 0.214, "formation_energy_eV_per_atom": -0.477, "structure_is_from": "the Materials Project"}], "energy_above_that_mixture_meV_per_atom": 6}, "structure": {"cell": {"a": 3.689, "b": 12.37, "c": 12.638}, "sites": [["Sc", "4a", 0, 0, 0], ["Sc", "4c", 0, 0.4189, 0.25], ["Sc", "8f", 0, 0.2631, 0.6165], ["In", "4c", 0, 0.1044, 0.25], ["S", "8f", 0, 0.3659, 0.0563]], "relaxed_in": "r²SCAN", "before_relaxation": {"source": "a guess, made by putting other elements into another crystal's structure, and relaxing or resizing it with learned potentials", "space_group": "Cmcm", "cell": {"a": 3.751, "b": 12.294, "c": 12.517}, "sites": [["Sc", "4a", 0, 0, 0], ["Sc", "4c", 0, 0.4217, 0.25], ["Sc", "8f", 0, 0.2627, 0.6186], ["In", "4c", 0, 0.1044, 0.25], ["S", "8f", 0, 0.3661, 0.0557]]}}, "notes_on_the_results": {"notes": ["Through its 4 S, Sc1 shares edges with 4 Sc, and corners with 12 Sc (Sc–S–Sc 95 to 178°). Through its 2 S, Sc2 shares corners with 10 Sc (Sc–S–Sc 83 to 165°). Through its 3 S, Sc3 shares edges with 3 Sc, and corners with 9 Sc (Sc–S–Sc 83 to 178°). That count leaves out In.", "The relaxed crystal is itself among the listed phases, one built by analogy with a form of Sc₄GaS₂.", "No lower state came from starting with parallel or opposed spins."]}, "run_times": {"relaxation_and_ground_state": ["The learned potential PET-MAD, first guess at the structure, which DFT may not use (14 atoms): 10 s on 4 vCPUs (AMD EPYC).", "r²SCAN single point, 2 runs (14 atoms): 20 s (180 k-points, light settings) and 25 s (40 k-points, spin-polarised) on 4 vCPUs (AMD EPYC).", "r²SCAN single point, 10 runs: from 9 s (14 atoms, 324 k-points) to 18 s (28 atoms, 90 k-points, spin-polarised, light settings) on 16 vCPUs (AMD EPYC), summing to 2.2 min.", "r²SCAN relaxation (14 atoms, 180 k-points, 5 steps): 9 s on 16 vCPUs (AMD EPYC).", "r²SCAN single point with band energies (14 atoms, 192 k-points, bands at 147 k-points): 18 s on 16 vCPUs (AMD EPYC).", "Together these used 46 vCPU-minutes."]}}